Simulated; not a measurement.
{"formula": "CaMoO3", "space_group": "P2_1/c", "property": "phonon spectrum", "method": {"name": "harmonic phonons by finite displacements in r²SCAN+U", "program": "The DFT code for the forces and phonopy 4.13 for the interpolation, with our own scripts for the force constants and sums", "known_error": "In our tests of r²SCAN on magnetic insulators, mostly with a U, the highest optical frequency at Γ, without any longitudinal shift, was typically 1% from the measured one and at worst 35% (17 crystals), and the entropy, which lacks the spins' part, up to 22% too low (4)."}, "notes": ["The force constants are from frozen waves at 8 distinct wavevectors, on a superlattice that is at least 10 Å across.", "The LO–TO splitting is from Born charges and ε∞ found by perturbation theory with PBEsol+U, on the crystal as relaxed in PBEsol+U, with a U of 4.38 eV on Mo, so the longitudinal modes and the highest frequency are less sure than the rest.", "The sums over the modes are given whether or not the crystal survives to each temperature, and leave out anharmonicity, thermal expansion and the spins' part.", "An instability between the calculated wavevectors could be missed, as could a weak one to a uniform strain.", "The Debye temperature is that of a Debye spectrum with the same mean frequency, and can lie far from the usual one, which rests on the sound waves.", "The dispersion's lines are in the reciprocal axes of the conventional cell, and run from Γ up to the wave that doubles the primitive cell. A point with * is interpolated, which is least sure for the lowest branches, and can make a real mode imaginary. At ζ = 0 the longitudinal modes have their shift for that direction.", "Wavevectors q are in the reciprocal axes of the conventional cell.", "The remaining notes are on the crystal's structure and ground state.", "The gap in r²SCAN+U may be too narrow, but a U on Mo or W can also open a gap in a crystal that is really a metal.", "r²SCAN+U can choose the wrong magnetic order, or give one to a crystal that really has none."], "structure": {"cell": {"a": 7.711, "b": 5.466, "c": 5.692, "beta": 89.97}, "sites": [["Ca", "4e", 0.2502, 0.0164, 0.4458], ["Mo", "2a", 0, 0, 0], ["Mo", "2b", 0.5, 0, 0], ["O", "4e", 0.0486, 0.2037, 0.6957], ["O", "4e", 0.2503, 0.5951, 0.5308], ["O", "4e", 0.4482, 0.1933, 0.709]], "relaxed_in": "r²SCAN+U (U = 2.7 eV on Mo)", "starting_structure": "a calculated one from the Alexandria database"}, "values": {"has_imaginary_modes": false, "highest_frequency_cm-1": 747, "optical_frequencies_at_gamma_cm-1": [111, 128, 152, 156, 158, 160, 162, 169, 172, 176, 181, 194, 203, 213, 220, 225, 238, 240, 252, 252, 262, 278, 280, 280, 284, 286, 296, 306, 310, 326, 332, 345, 348, 359, 362, 369, 371, 387, 397, 418, 420, 422, 427, 432, 478, 505, 513, 523, 531, 534, 543, 616, 628, 634, 718, 740, 744], "frequencies_at_zone_boundary_cm-1": {"q = (1/2, 0, 0)": [75, 76, 82, 86, 139, 140, 159, 160, 160, 162, 176, 188, 191, 192, 194, 202, 218, 222, 226, 240, 240, 242, 245, 253, 253, 270, 278, 281, 309, 314, 315, 317, 334, 337, 341, 352, 352, 352, 367, 381, 407, 410, 414, 422, 429, 435, 451, 457, 513, 515, 517, 530, 590, 593, 629, 635, 714, 716, 741, 744], "q = (0, 1/2, 0)": [99, 99, 112, 112, 142, 142, 148, 148, 152, 152, 156, 156, 199, 199, 212, 212, 217, 217, 223, 223, 224, 224, 241, 241, 268, 268, 276, 276, 301, 301, 314, 314, 330, 330, 351, 351, 357, 357, 376, 376, 393, 393, 408, 408, 463, 463, 473, 473, 535, 535, 576, 576, 583, 583, 600, 600, 730, 730, 731, 731], "q = (0, 0, 1/2)": [107, 107, 109, 109, 139, 139, 145, 145, 149, 149, 181, 181, 186, 186, 200, 200, 206, 206, 228, 228, 238, 238, 255, 255, 264, 264, 278, 278, 296, 296, 316, 316, 328, 328, 343, 343, 359, 359, 381, 381, 402, 402, 413, 413, 446, 446, 465, 465, 535, 535, 576, 576, 585, 585, 600, 600, 729, 729, 737, 737], "q = (0, 1/2, 1/2)": [108, 108, 111, 111, 144, 144, 147, 147, 149, 149, 162, 162, 182, 182, 195, 195, 200, 200, 223, 223, 225, 225, 233, 233, 249, 249, 281, 281, 305, 305, 318, 318, 332, 332, 350, 350, 370, 370, 384, 384, 403, 403, 411, 411, 452, 452, 481, 481, 509, 509, 524, 524, 540, 540, 619, 619, 726, 726, 735, 735], "q = (1/2, 0, 1/2)": [113, 113, 115, 115, 133, 133, 136, 136, 161, 161, 172, 172, 201, 201, 213, 213, 222, 222, 229, 229, 239, 239, 250, 250, 268, 268, 275, 275, 301, 301, 310, 310, 320, 320, 339, 339, 366, 366, 380, 380, 390, 390, 414, 414, 452, 452, 455, 455, 569, 569, 577, 577, 593, 593, 595, 595, 729, 729, 736, 736], "q = (1/2, 1/2, 0)": [117, 117, 121, 121, 130, 130, 141, 141, 149, 149, 162, 162, 204, 204, 211, 211, 222, 222, 224, 224, 240, 240, 249, 249, 254, 254, 265, 265, 310, 310, 320, 320, 332, 332, 343, 343, 366, 366, 372, 372, 392, 392, 404, 404, 457, 457, 470, 470, 567, 567, 576, 576, 593, 593, 596, 596, 729, 729, 731, 731], "q = (1/2, 1/2, 1/2)": [121, 121, 125, 125, 139, 139, 139, 139, 154, 154, 159, 159, 185, 185, 185, 185, 202, 202, 214, 214, 230, 230, 237, 237, 273, 273, 281, 281, 296, 296, 317, 317, 349, 349, 354, 354, 368, 368, 369, 369, 400, 400, 401, 401, 469, 469, 471, 471, 513, 513, 520, 520, 600, 600, 602, 602, 730, 730, 734, 734]}, "dispersion_cm-1": {"(ζ, 0, 0)": {"ζ = 0": [0, 0, 0, 111, 132, 153, 156, 158, 160, 162, 169, 172, 181, 187, 194, 203, 213, 220, 225, 238, 240, 252, 252, 275, 278, 280, 284, 286, 296, 296, 310, 323, 329, 332, 345, 348, 359, 362, 369, 387, 397, 418, 419, 420, 422, 427, 432, 478, 505, 514, 523, 531, 534, 616, 628, 634, 699, 718, 740, 744], "ζ = 1/4*": [39, 44, 89, 102, 116, 143, 149, 159, 160, 176, 179, 181, 184, 197, 200, 203, 211, 211, 221, 234, 236, 246, 261, 262, 266, 279, 282, 286, 301, 305, 309, 322, 330, 337, 343, 349, 356, 360, 366, 384, 405, 411, 413, 426, 427, 433, 433, 472, 510, 514, 521, 532, 553, 611, 629, 635, 705, 719, 739, 746], "ζ = 1/2": [75, 76, 82, 86, 139, 140, 159, 160, 160, 162, 176, 188, 191, 192, 194, 202, 218, 222, 226, 240, 240, 242, 245, 253, 253, 270, 278, 281, 309, 314, 315, 317, 334, 337, 341, 352, 352, 352, 367, 381, 407, 410, 414, 422, 429, 435, 451, 457, 513, 515, 517, 530, 590, 593, 629, 635, 714, 716, 741, 744]}, "(0, ζ, 0)": {"ζ = 0": [0, 0, 0, 111, 128, 151, 156, 159, 160, 162, 169, 172, 176, 181, 194, 213, 217, 220, 225, 238, 240, 252, 252, 262, 278, 280, 280, 284, 290, 304, 306, 312, 326, 332, 345, 348, 359, 363, 371, 383, 387, 418, 420, 422, 425, 432, 451, 478, 508, 513, 523, 532, 543, 616, 628, 634, 707, 718, 740, 744], "ζ = 1/4*": [52, 66, 106, 122, 136, 142, 143, 148, 151, 158, 169, 169, 179, 184, 196, 204, 216, 217, 218, 234, 238, 250, 254, 257, 269, 275, 282, 283, 294, 302, 313, 314, 318, 334, 346, 348, 358, 363, 374, 378, 389, 398, 413, 414, 439, 460, 462, 479, 528, 530, 540, 544, 546, 614, 616, 623, 715, 720, 739, 742], "ζ = 1/2": [99, 99, 112, 112, 142, 142, 148, 148, 152, 152, 156, 156, 199, 199, 212, 212, 217, 217, 223, 223, 224, 224, 241, 241, 268, 268, 276, 276, 301, 301, 314, 314, 330, 330, 351, 351, 357, 357, 376, 376, 393, 393, 408, 408, 463, 463, 473, 473, 535, 535, 576, 576, 583, 583, 600, 600, 730, 730, 731, 731]}, "(0, 0, ζ)": {"ζ = 0": [0, 0, 0, 111, 128, 152, 156, 158, 160, 162, 169, 172, 176, 181, 194, 203, 213, 225, 227, 238, 240, 252, 252, 265, 278, 280, 284, 286, 286, 296, 309, 310, 326, 332, 345, 359, 362, 369, 371, 387, 392, 397, 418, 420, 427, 432, 436, 478, 505, 514, 531, 534, 543, 616, 628, 634, 716, 718, 740, 744], "ζ = 1/4*": [58, 64, 108, 124, 131, 143, 143, 150, 153, 161, 166, 173, 179, 183, 192, 207, 207, 214, 225, 234, 244, 250, 252, 262, 266, 274, 282, 286, 290, 308, 311, 315, 323, 323, 347, 349, 355, 369, 375, 384, 402, 403, 406, 419, 431, 437, 455, 477, 523, 538, 538, 544, 550, 613, 618, 623, 719, 724, 739, 743], "ζ = 1/2": [107, 107, 109, 109, 139, 139, 145, 145, 149, 149, 181, 181, 186, 186, 200, 200, 206, 206, 228, 228, 238, 238, 255, 255, 264, 264, 278, 278, 296, 296, 316, 316, 328, 328, 343, 343, 359, 359, 381, 381, 402, 402, 413, 413, 446, 446, 465, 465, 535, 535, 576, 576, 585, 585, 600, 600, 729, 729, 737, 737]}}, "density_of_states": {"bin_width_cm-1": 40, "percent_of_modes": [0, 1, 4, 11, 9, 11, 9, 8, 9, 8, 5, 6, 1, 5, 4, 3, 0, 1, 6]}, "mean_frequency_cm-1": 339, "mean_frequency_by_element_cm-1": {"Ca": 206, "Mo": 249, "O": 413}, "debye_temperature_of_the_mean_frequency_K": 650, "widest_gap_cm-1": 64, "branch_groups": [{"branches": 48, "range_cm-1": [0, 483], "kinetic_energy_percent": {"O": 51, "Ca": 25, "Mo": 24}}, {"branches": 8, "range_cm-1": [505, 635], "kinetic_energy_percent": {"O": 96}}, {"branches": 4, "range_cm-1": [699, 747], "kinetic_energy_percent": {"O": 96}}], "zero_point_energy_meV_per_atom": 63.0, "vibrational_free_energy_meV_per_atom": {"50 K": 63, "100 K": 62, "200 K": 53, "298 K": 37, "600 K": -49, "1000 K": -219}, "vibrational_entropy_J_per_K_mol_atoms": {"50 K": 0.7, "100 K": 3.9, "200 K": 12.1, "298 K": 19.2, "600 K": 34.4, "1000 K": 46.7}, "isochoric_heat_capacity_J_per_K_mol_atoms": {"50 K": 2.1, "100 K": 7.8, "200 K": 15.8, "298 K": 19.6, "600 K": 23.3, "1000 K": 24.3}, "isochoric_specific_heat_at_298_K_J_per_g_K": 0.534, "mean_on_site_force_constant_N_per_m": {"Ca": 115, "Mo": 433, "O": 189}, "rms_displacement_along_one_axis_at_298_K_Å": {"Ca": 0.082, "Mo": 0.053, "O": 0.08}, "rms_displacement_along_one_axis_at_0_K_Å": {"Ca": 0.048, "Mo": 0.03, "O": 0.057}, "rms_displacement_by_axis_at_298_K_Å": {"Ca": {"a": 0.088, "b": 0.081, "c": 0.077}, "Mo": {"a": 0.053, "b": 0.054, "c": 0.052}, "O": {"a": 0.081, "b": 0.079, "c": 0.08}}}, "measured": ["Measured on CaMoO3 (Pnma): standard entropy 24.7 cal/(mol K) (298 K).", "Measured on CaMoO3 (Pnma): standard entropy 20.7 J/(K·mol of atoms) (298 K)."], "ground_state": {"method": "r²SCAN+U", "program": "dft", "energy_above_hull_meV_per_atom": 0, "magnetic_order": "antiferromagnetic"}, "notes_on_the_results": {"notes": ["The optical frequencies at Γ are without the shift of the longitudinal modes, which takes none above the highest.", "The zone's boundary is listed only where a wave doubles the cell. The softest mode there has 52% of its kinetic energy on Mo, 26% on O and 22% on Ca, and moves the atoms mostly along b.", "The forces are those of its calculated antiferromagnetic order at 0 K.", "The remaining notes are on the crystal's structure and ground state.", "The crystal's structure is within 0.1 Å of space group Pnma."]}, "run_times": {"this_property": ["r²SCAN+U single point, 147 runs (spin-polarised): from 31 s (20 atoms, 128 k-points) to 3.6 min (40 atoms, 64 k-points) on 16 vCPUs, summing to 3.8 h.", "PBEsol+U single point, 4 runs (20 atoms, spin-polarised): from 11 s (24 k-points, light settings) to 19 s (36 k-points) on 4 vCPUs (AMD EPYC), summing to 59 s.", "PBEsol+U search for the lowest filling of the orbitals, 2 runs (20 atoms, 12 k-points, spin-polarised, light settings): 10 to 42 s each on 4 vCPUs (AMD EPYC).", "PBEsol+U relaxation, 2 runs (20 atoms, spin-polarised): 22 s (36 k-points, 9 steps) and 23 s (160 k-points, 2 steps) on 16 vCPUs (AMD EPYC).", "PBEsol+U single point with band energies, 2 runs (20 atoms, 160 k-points, spin-polarised): 23 s (bands at 67 k-points) and 39 s (bands at 152 k-points) on 16 vCPUs (AMD EPYC).", "PBEsol+U DFPT permittivity and Born charges with their ground state (20 atoms, 96 k-points, 384-point k-mesh for the field's response in a reduced basis, spin-polarised): 5.1 min on 32 vCPUs (AMD EPYC).", "phonopy, phonon spectrum and thermal properties from given force constants (20 atoms): 17 s on 4 vCPUs (Intel Xeon).", "phonopy, phonon density of states from given force constants (20 atoms): 5 s on 4 vCPUs (Intel Xeon).", "phonopy, phonon dispersion from given force constants (20 atoms): 2 s on 4 vCPUs (Intel Xeon).", "Together these used 65 vCPU-hours."]}}